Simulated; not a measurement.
{"formula": "LaY4Cu5", "space_group": "P4/mmm", "property": "electric field gradients and quadrupole couplings", "method": {"name": "r²SCAN", "program": "dft", "known_error": "In our tests on 74 crystals, 83 quadrupole couplings of various elements lay typically 10% from the measured ones, and within 25% four times in five, though small ones can be far off."}, "notes": ["The gradients are for atoms at rest. Vzz is the tensor's principal value of largest size. A coupling is the size of eQVzz/h, for the isotope's tabulated quadrupole moment Q (Stone, IAEA, INDC(NDS)-0833, 2021). A site's number counts its element's sites in the structure's order."], "caution": "Some of these results are doubtful; see the notes after them.", "structure": {"cell": {"a": 3.489, "c": 17.577}, "sites": [["La", "1a", 0, 0, 0], ["Y", "2g", 0, 0, 0.2062], ["Y", "2g", 0, 0, 0.4021], ["Cu", "1d", 0.5, 0.5, 0.5], ["Cu", "2h", 0.5, 0.5, 0.1144], ["Cu", "2h", 0.5, 0.5, 0.3035]], "relaxed_in": "r²SCAN", "starting_structure": "a calculated one from the Alexandria database"}, "values": {"sites": {"La": {"Vzz_1e21_V_per_m2": -9.7, "asymmetry": 0.0, "isotope": "139La", "quadrupole_coupling_size_MHz": 48.3, "highest_NQR_line_MHz": 10.4}, "Y1": {"Vzz_1e21_V_per_m2": 1.49, "asymmetry": 0.0}, "Y2": {"Vzz_1e21_V_per_m2": 0.38, "asymmetry": 0.0}, "Cu1": {"Vzz_1e21_V_per_m2": 0.14, "asymmetry": 0.0, "Vzz_axis": "along c", "isotope": "63Cu", "quadrupole_coupling_size_MHz": 0.723, "highest_NQR_line_MHz": 0.361}, "Cu2": {"Vzz_1e21_V_per_m2": -0.01}, "Cu3": {"Vzz_1e21_V_per_m2": -0.24, "asymmetry": 0.0, "Vzz_axis": "along c (towards a neighbouring Cu)", "isotope": "63Cu", "quadrupole_coupling_size_MHz": 1.26, "highest_NQR_line_MHz": 0.63}}}, "ground_state": {"method": "r²SCAN", "program": "dft", "energy_above_hull_meV_per_atom": 30, "magnetic_order": "none"}, "notes_on_the_results": {"notes": ["At Cu1, a coarser mesh of k-points changes the gradient by 7%.", "At Cu3, a coarser mesh of k-points changes the gradient by 7%.", "By Löwdin's projections, Cu1's d orbitals hold 9.71 electrons, and dxy + dx²−y² − (dxz + dyz)/2 − dz² is 0.00, with z along the axis of Vzz; Cu2's d orbitals hold 9.70 electrons, and dxy + dx²−y² − (dxz + dyz)/2 − dz² is +0.01, with z along the axis of Vzz; Cu3's d orbitals hold 9.70 electrons, and dxy + dx²−y² − (dxz + dyz)/2 − dz² is 0.00, with z along the axis of Vzz. These counts move charge from anions to cations, so they compare only between sites with like neighbours, and to about 0.03 electron. A positive imbalance makes Vzz more positive, but uneven p orbitals, which aren't counted, often outweigh it.", "At La, Y1 and Y2, a coarser mesh of k-points may change the gradient by up to a quarter, or by 0.04 × 10²¹ V/m² where it is small.", "At Cu2 the asymmetry comes out as 0.00, with Vzz along c, and 63Cu's coupling and highest NQR line as 0.045 and 0.022 MHz. Only Vzz is given as a value, and it shows only that the gradient is near zero, since in a metal so small a one may be mostly the k-mesh's noise."]}, "run_times": {"this_property": ["r²SCAN single point with electric field gradients, 2 runs (10 atoms): 16 s (900 k-points) and 27 s (1,944 k-points) on 16 vCPUs (AMD EPYC).", "r²SCAN single point (10 atoms, 392 k-points): 46 s on 4 vCPUs (AMD EPYC).", "Together these used 15 vCPU-minutes."]}}